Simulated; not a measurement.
{"formula": "LiAc2USe6", "space_group": "R3", "property": "effective masses", "method": {"name": "r²SCAN+rVV10 without spin–orbit coupling or phonons, as the bare bands' conductivity masses, averaged over each edge's carriers at 300 K", "program": "The DFT code and BoltzTraP2 26.3.1"}, "notes": ["A carrier's mass is the harmonic mean over directions.", "The distance to the next band is the least at one k-point, among the states within 0.1 eV of the edge.", "The moments are held in their order, which a real crystal may have lost at 300 K. Another order, even of nearly the same energy, can halve or double a heavy mass.", "Values are capped at 50 mₑ. A heavier mass is only rough, and the interpolation's noise can make it far too light.", "In reality an actinide's 5f bands are much changed by spin–orbit coupling and by correlation, which are left out, so the figures for any edge that is made of them are only a rough guide.", "The remaining notes are on the crystal's structure and ground state.", "A partly filled 5f shell has several states in r²SCAN, and a calculation can end in one that is up to 0.1 eV per atom above the lowest, with another gap and another ranking of the magnetic orders.", "The ground state's moments on uranium are the spins alone, without the orbital moments that spin–orbit coupling brings. The real moments on uranium, and their order, may be quite different, or they may vanish.", "r²SCAN puts the filled 5f levels of uranium too high and the empty ones too low, so the real gap may be much wider than r²SCAN's.", "With spin–orbit coupling a gap in r²SCAN+rVV10 is usually too narrow, so it needn't be nearer the real one than the gap without.", "r²SCAN+rVV10 can choose the wrong magnetic order, or give one to a crystal that really has none."], "caution": "Some of these results are doubtful; see the notes after them.", "structure": {"cell": {"a": 7.472, "c": 17.414}, "sites": [["Li", "3a", 0, 0, 0], ["Ac", "3a", 0, 0, 0.226], ["Ac", "3a", 0, 0, 0.7395], ["U", "3a", 0, 0, 0.5046], ["Se", "9b", 0.0095, 0.4137, 0.756], ["Se", "9b", 0.0094, 0.6005, 0.2618]], "relaxed_in": "r²SCAN+rVV10", "starting_structure": "a calculated one from the Alexandria database"}, "values": {"electron_mass_mₑ": 6.0, "electron_masses_by_direction_mₑ": {"in the ab plane": 4.1, "along c": "over 50"}, "electron_density_of_states_mass_mₑ": 8.5, "effective_density_of_conduction_states_at_300_K_per_cm3": 6.2e+20, "distance_to_the_next_conduction_band_of_its_spin_eV": 0.03, "hole_mass_mₑ": "over 50", "hole_masses_by_direction_mₑ": {"in the ab plane": "over 50", "along c": "over 50"}, "hole_density_of_states_mass_mₑ": 25, "effective_density_of_valence_states_at_300_K_per_cm3": 3e+21, "distance_to_the_next_valence_band_of_its_spin_eV": 0.24}, "ground_state": {"method": "r²SCAN+rVV10", "program": "dft", "energy_above_hull_meV_per_atom": 94, "magnetic_order": "antiferromagnetic"}, "notes_on_the_results": {"notes": ["Electrons: 4.10 mₑ in the ab plane and 96 along c, with a harmonic mean of 6.02. Their density-of-states mass, with all bands and valleys, is 8.49 mₑ. At the edge's own wavevector, the next band of its spin lies 0.22 eV higher. Among the states within 0.1 eV of the edge, that vertical distance falls to about 0.03 eV.", "Holes: 1300 mₑ in the ab plane and 1600 along c, with a harmonic mean of 1400. Their density-of-states mass, with all bands and valleys, is 24.5 mₑ. At the edge's own wavevector, the next band of its spin lies 0.28 eV lower. Among the states within 0.1 eV of the edge, that vertical distance falls to about 0.24 eV.", "The magnetic cell is twice as large as the crystal's primitive cell. That folds the bands, so the next band can be the same one, brought from another wavevector.", "The remaining notes are on the crystal's structure and ground state.", "The ground state's band edges weren't searched for again with spin–orbit coupling, so its gap with that may be too wide."], "on_the_method": {"known_error": "We have no test on magnets or on bands as narrow as its electrons' and holes', whose masses depend strongly on the functional, and whose real carriers often hop as small polarons."}}, "run_times": {"this_property": ["r²SCAN+rVV10 single point with band energies, 6 runs (20 atoms, 81 k-points, spin-polarised): from 79 s (bands at 1 k-point) to 20 min (bands at 320 k-points) on 16 vCPUs (Intel Xeon), summing to 49 min.", "BoltzTraP2, band interpolation and Boltzmann transport (20 atoms, 20 bands, 166 irreducible k-points): 8 s on 4 vCPUs (AMD EPYC).", "Together these used 13 vCPU-hours."]}}